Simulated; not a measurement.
{"material": "amorphous SiO₂/largely crystalline HfO₂ with an oxide layer of 75% Yb and 25% Be", "family": "dipole layers between amorphous silica and largely crystalline hafnia", "design": {"dopant": "Be", "codopant": "Yb", "share": 75}, "added_cations_1e14_per_cm2": {"Be": 1.81, "Yb": 5.44}, "method": "Learned potentials made this structure. NEP89 quenched the two films, and PET-MAD relaxed them, and then, with every mass set to 25 u, melted the middle of the stack at 5000 K, held it at 3200 K for 4.5 ps, cooled it to 1400 K in 9 ps and then to 100 K, and relaxed it. r²SCAN in VASP at 420 eV (PAW, Γ point, dipole correction) then relaxed it for up to 12 steps, towards 0.12 eV/Å. Atoms tagged 0 stayed where the potentials put them, and those tagged 2 moved as one body. A threshold shift is the vacuum step of a blank, which is the same stack with a layer of HfO₂, less this stack's. The learned potential is poor for open 4f shells, so it melted Lu in place of Yb, and only the DFT relaxation tells the two apart. There Yb is trivalent, with its 4f electrons held in the core, so their levels are left out of the gap. Our DFT code has no PAW file of Eu, Gd or Yb with 4f in the core, so VASP calculated these cells. The undoped ones are our DFT code's.", "check_against_measurements": "This method missed its check: for six elements, differences between mean shifts were 0.32 V off, where 0.25 was allowed and predicting no change gives 0.44. That supports a large change's direction, and not its size. The other quantities are unchecked. No measured shift was compared for Be. No measured shift was compared for Yb.", "limits": "There is no silicon channel, gate metal or fixed charge, and the layer was put at the interface by hand. The potentials have no explicit long-range electrostatics. PET-MAD's energies favour large dipoles more than r²SCAN's do, so it probably exaggerates differences between layers. The slab's free faces can set its gap. The melt's height is fixed by an assumed volume for each oxide, which the added thickness mostly repeats.", "note": "This is one small glass. Its step scatters from glass to glass by 0.6 to 1.2 V, depending on the layer, so only the mean of many is a prediction. A state's shares are of its weight inside VASP's PAW spheres, and another division would give other shares.", "zero_of_the_shifts": "The blank only adds HfO₂ to HfO₂, which should shift nothing, yet its vacuum step lies 0.26 ± 0.05 V from that of the stack with no layer, for an unknown cause. So the zero of these shifts is unsure by about that much, and those from the blank were mostly more negative than the measured ones.", "threshold_shift_of_all_cells_V": {"mean": -0.31, "standard_error": 0.082, "cells": 125, "mean_from_the_stack_with_no_layer": -0.051}, "r2SCAN": {"vacuum_step_hafnia_less_silica_eV": -1.088, "slab_gap_eV": 4.146, "highest_filled_state_shares": {"Si": 0.0, "O": 0.93, "Hf": 0.07, "Yb": 0.0, "Be": 0.0}, "lowest_empty_state_shares": {"Si": 0.03, "O": 0.22, "Hf": 0.62, "Yb": 0.12, "Be": 0.0}, "threshold_shift_V": -1.314, "largest_force_left_eV_per_angstrom": 0.715, "dopants": {"Be": {"effective_coordination_number": 2.93, "oxygen_bond_angstrom": 1.566, "share_of_its_oxygens_on_Si": 0.0, "share_of_its_oxygens_on_Hf": 0.67}, "Yb": {"effective_coordination_number": 5.07, "oxygen_bond_angstrom": 2.187, "share_of_its_oxygens_on_Si": 0.58, "share_of_its_oxygens_on_Hf": 0.58}}, "Si_O_Si_bridges": 39, "oxygens_on_one_Si": 18, "O_O_bonds": 0}, "structure_from_the_learned_potentials": {"cell_angstrom": [10.5, 10.5, 29.0], "elements": "Si O O O O O Si Si Si O O Si O O O O Si O Si O O Si Si O O O Si O O Si O O Si Si O Si O Si O O Si Si Si O O O O O Si O O O O O O O O O Si O O O Si O Si O Si O O O Si O Hf Hf Hf O O O O O O O O O O O O Hf Hf Hf O O Hf Hf Hf O Hf Hf O Hf Hf O O O O O Hf O O O Hf Hf O Hf O O O Hf O Hf O O O O O O O O Hf O O O O O O Hf Hf Hf O Hf O O O O Yb Yb Yb Yb O O O Yb Be O O O O Be O Yb O O O", "tags": "1110001011101001010110000001010001111000110010010101001010110110100101012222112221122111111211222121212111221111211122122111122222122121222111221111111111111111111", "positions_angstrom": [[9.682, 5.837, 11.26], [9.158, 5.115, 9.921], [5.122, 9.361, 10.276], [1.648, 9.165, 5.73], [3.771, 7.743, 5.352], [7.476, 1.032, 5.993], [10.405, 3.401, 13.218], [8.667, 5.42, 8.407], [9.25, 7.649, 14.945], [10.412, 2.129, 12.225], [3.939, 1.58, 11.002], [5.131, 8.196, 6.139], [0.825, 1.813, 17.504], [7.151, 5.95, 8.287], [3.136, 3.356, 7.296], [9.755, 9.153, 15.343], [9.757, 3.975, 6.384], [2.957, 8.33, 12.975], [4.71, 3.02, 7.268], [1.747, 10.417, 11.846], [1.887, 4.516, 9.375], [0.182, 9.459, 6.346], [2.316, 7.725, 6.049], [6.136, 0.165, 8.016], [9.752, 8.157, 6.009], [8.655, 4.036, 7.573], [6.038, 0.501, 6.456], [6.249, 9.202, 12.626], [9.465, 2.635, 5.579], [2.293, 5.714, 10.401], [4.958, 1.707, 6.33], [1.26, 6.576, 5.63], [10.224, 6.617, 6.194], [4.43, 1.7, 15.147], [1.406, 3.716, 13.767], [5.2, 2.328, 10.382], [5.712, 6.4, 11.085], [5.891, 5.716, 7.298], [1.317, 1.88, 8.597], [0.708, 3.971, 7.101], [6.307, 10.287, 9.577], [5.346, 4.548, 14.751], [0.189, 0.71, 8.756], [9.818, 6.382, 7.766], [4.316, 3.269, 14.781], [0.458, 9.828, 7.922], [9.933, 0.17, 5.631], [6.427, 1.212, 10.399], [9.016, 1.282, 6.347], [9.806, 4.715, 12.451], [6.062, 6.858, 6.124], [10.291, 0.411, 10.277], [9.345, 1.273, 7.968], [4.539, 5.926, 8.189], [3.062, 7.097, 9.929], [2.402, 7.455, 7.659], [8.751, 7.12, 11.518], [9.585, 5.311, 5.456], [0.305, 0.63, 11.787], [3.313, 5.121, 11.492], [4.741, 8.423, 7.71], [3.019, 1.503, 16.01], [9.701, 10.491, 14.427], [5.104, 2.772, 8.812], [4.952, 5.129, 11.739], [5.697, 9.625, 5.633], [1.774, 3.389, 8.166], [0.848, 6.336, 11.088], [5.662, 4.224, 6.698], [5.038, 5.561, 15.987], [3.788, 7.325, 8.466], [5.558, 3.714, 11.203], [4.534, 4.418, 23.208], [8.035, 9.67, 23.226], [6.284, 1.753, 22.111], [8.034, 0.638, 21.833], [1.048, 6.929, 18.025], [8.213, 0.619, 14.547], [6.286, 8.376, 23.595], [4.536, 3.165, 21.623], [8.038, 8.419, 21.64], [1.355, 10.036, 18.533], [6.224, 9.387, 16.761], [6.282, 5.565, 23.64], [6.281, 0.319, 23.647], [9.83, 9.582, 19.94], [6.349, 1.934, 19.936], [6.854, 8.036, 11.22], [4.648, 8.456, 19.498], [6.01, 7.413, 16.296], [6.324, 7.191, 20.029], [4.534, 0.637, 21.826], [9.664, 6.114, 17.973], [1.259, 2.587, 15.704], [4.534, 9.672, 23.223], [1.034, 0.639, 21.826], [1.034, 4.419, 23.213], [7.978, 3.149, 19.458], [4.537, 8.417, 21.639], [6.215, 0.538, 18.024], [8.033, 4.417, 23.211], [7.56, 9.284, 9.833], [2.784, 0.322, 23.644], [7.637, 7.697, 14.914], [8.338, 10.039, 18.026], [2.831, 7.633, 19.976], [2.786, 7.008, 22.12], [9.781, 3.126, 23.586], [9.555, 1.876, 19.951], [2.588, 6.794, 15.171], [4.61, 3.334, 19.514], [0.983, 8.315, 19.526], [9.787, 8.378, 23.596], [8.038, 8.625, 19.508], [7.685, 6.899, 17.999], [9.715, 6.448, 15.962], [8.035, 5.893, 21.828], [9.784, 1.756, 22.115], [7.829, 2.004, 17.73], [9.786, 7.009, 22.121], [2.786, 5.566, 23.641], [2.952, 1.95, 19.916], [5.884, 1.34, 15.851], [9.675, 7.105, 19.82], [3.494, 4.661, 18.77], [2.786, 3.126, 23.578], [1.03, 3.166, 21.629], [9.786, 0.321, 23.648], [2.784, 1.755, 22.109], [8.034, 3.166, 21.626], [4.492, 0.629, 13.927], [9.784, 5.566, 23.641], [1.036, 5.89, 21.827], [4.718, 7.276, 17.884], [1.035, 8.416, 21.639], [9.968, 0.572, 18.568], [1.034, 9.672, 23.222], [6.285, 7.008, 22.119], [6.283, 3.124, 23.58], [2.808, 1.052, 18.187], [6.435, 4.558, 19.242], [4.123, 10.067, 18.42], [4.536, 5.891, 21.822], [2.784, 8.378, 23.593], [0.976, 5.665, 14.735], [2.999, 5.966, 17.265], [1.041, 8.347, 12.321], [7.89, 2.493, 15.634], [6.844, 4.028, 14.876], [4.681, 2.036, 17.975], [0.394, 0.948, 14.856], [4.015, 10.201, 11.986], [6.67, 6.063, 19.024], [9.704, 3.273, 14.7], [10.307, 7.293, 13.723], [5.096, 5.308, 13.346], [6.337, 9.71, 19.615], [3.496, 7.721, 14.311], [9.985, 10.073, 12.813], [6.275, 9.915, 14.597], [1.479, 4.464, 16.405], [9.218, 4.322, 18.377], [4.866, 8.169, 14.897]]}, "structure_after_r2SCAN": {"cell_angstrom": [10.5, 10.5, 29.0], "elements": "Si O O O O O Si Si Si O O Si O O O O Si O Si O O Si Si O O O Si O O Si O O Si Si O Si O Si O O Si Si Si O O O O O Si O O O O O O O O O Si O O O Si O Si O Si O O O Si O Hf Hf Hf O O O O O O O O O O O O Hf Hf Hf O O Hf Hf Hf O Hf Hf O Hf Hf O O O O O Hf O O O Hf Hf O Hf O O O Hf O Hf O O O O O O O O Hf O O O O O O Hf Hf Hf O Hf O O O O Yb Yb Yb Yb O O O Yb Be O O O O Be O Yb O O O", "tags": "1110001011101001010110000001010001111000110010010101001010110110100101012222112221122111111211222121212111221111211122122111122222122121222111221111111111111111111", "positions_angstrom": [[9.858, 5.744, 11.271], [9.233, 5.115, 9.906], [5.351, 9.362, 10.29], [1.648, 9.165, 5.73], [3.771, 7.743, 5.352], [7.476, 1.032, 5.993], [10.858, 3.358, 13.185], [8.667, 5.42, 8.407], [9.814, 7.562, 14.898], [10.947, 2.049, 12.23], [4.21, 1.593, 11.097], [5.131, 8.196, 6.139], [1.452, 1.768, 17.475], [7.151, 5.95, 8.287], [3.136, 3.356, 7.296], [10.36, 9.048, 15.317], [9.757, 3.975, 6.384], [3.346, 8.334, 13.039], [4.71, 3.02, 7.268], [2.102, 10.27, 11.562], [1.965, 4.474, 9.387], [0.182, 9.459, 6.346], [2.316, 7.725, 6.049], [6.136, 0.165, 8.016], [9.752, 8.157, 6.009], [8.655, 4.036, 7.573], [6.038, 0.501, 6.456], [6.645, 9.178, 12.565], [9.465, 2.635, 5.579], [2.439, 5.647, 10.397], [4.958, 1.707, 6.33], [1.26, 6.576, 5.63], [10.224, 6.617, 6.194], [4.962, 1.685, 15.089], [1.855, 3.755, 13.679], [5.404, 2.34, 10.359], [5.906, 6.443, 11.006], [5.891, 5.716, 7.298], [1.317, 1.88, 8.597], [0.708, 3.971, 7.101], [6.494, 10.287, 9.539], [5.859, 4.517, 14.616], [0.189, 0.71, 8.756], [9.818, 6.382, 7.766], [4.806, 3.253, 14.73], [0.458, 9.828, 7.922], [9.933, 0.17, 5.631], [6.648, 1.242, 10.301], [9.016, 1.282, 6.347], [10.054, 4.546, 12.376], [6.062, 6.858, 6.124], [10.41, 0.402, 10.299], [9.345, 1.273, 7.968], [4.539, 5.926, 8.189], [3.095, 7.117, 9.95], [2.402, 7.455, 7.659], [8.93, 7.028, 11.57], [9.585, 5.311, 5.456], [0.692, 0.549, 11.712], [3.555, 5.112, 11.423], [4.741, 8.423, 7.71], [3.585, 1.481, 15.998], [10.271, 10.412, 14.44], [5.104, 2.772, 8.812], [5.207, 5.142, 11.663], [5.697, 9.625, 5.633], [1.774, 3.389, 8.166], [1.015, 6.236, 11.09], [5.662, 4.224, 6.698], [5.69, 5.514, 15.901], [3.788, 7.325, 8.466], [5.824, 3.744, 11.11], [5.206, 4.347, 23.119], [8.706, 9.599, 23.137], [6.956, 1.682, 22.022], [8.706, 0.567, 21.745], [1.698, 6.877, 17.967], [8.776, 0.527, 14.56], [6.957, 8.305, 23.506], [5.207, 3.094, 21.534], [8.709, 8.348, 21.552], [2.022, 9.979, 18.478], [6.853, 9.344, 16.686], [6.954, 5.494, 23.552], [6.952, 0.248, 23.558], [10.49, 9.492, 19.837], [7.01, 1.853, 19.875], [7.131, 8.015, 11.144], [5.308, 8.386, 19.438], [6.592, 7.372, 16.214], [6.975, 7.115, 19.961], [5.206, 0.566, 21.737], [10.323, 6.048, 17.948], [1.817, 2.535, 15.694], [5.205, 9.601, 23.134], [1.705, 0.568, 21.738], [1.706, 4.348, 23.124], [8.631, 3.073, 19.373], [5.208, 8.346, 21.551], [6.858, 0.462, 17.985], [8.704, 4.346, 23.123], [7.765, 9.278, 9.721], [3.456, 0.251, 23.555], [8.202, 7.619, 14.87], [8.954, 10.023, 18.004], [3.491, 7.563, 19.893], [3.457, 6.936, 22.031], [10.452, 3.055, 23.498], [10.19, 1.784, 19.866], [3.185, 6.786, 15.235], [5.282, 3.241, 19.442], [1.651, 8.255, 19.46], [10.459, 8.307, 23.508], [8.693, 8.554, 19.442], [8.367, 6.836, 17.964], [10.318, 6.397, 15.937], [8.706, 5.822, 21.739], [10.455, 1.685, 22.026], [8.39, 2.003, 17.631], [10.457, 6.938, 22.032], [3.458, 5.495, 23.552], [3.622, 1.862, 19.857], [6.433, 1.318, 15.739], [10.351, 7.041, 19.771], [4.157, 4.548, 18.689], [3.457, 3.055, 23.49], [1.701, 3.094, 21.54], [10.457, 0.25, 23.559], [3.456, 1.684, 22.021], [8.705, 3.095, 21.537], [4.97, 0.59, 13.895], [10.456, 5.495, 23.552], [1.707, 5.819, 21.738], [5.367, 7.194, 17.834], [1.706, 8.345, 21.55], [10.632, 0.497, 18.503], [1.706, 9.602, 23.133], [6.956, 6.937, 22.031], [6.954, 3.053, 23.491], [3.458, 0.977, 18.134], [7.086, 4.483, 19.173], [4.768, 9.994, 18.375], [5.207, 5.82, 21.734], [3.456, 8.307, 23.504], [1.592, 5.651, 14.715], [3.625, 5.889, 17.242], [1.507, 8.262, 12.208], [8.371, 2.444, 15.565], [7.347, 3.929, 14.598], [5.329, 1.945, 17.917], [0.968, 0.872, 14.861], [4.341, 10.206, 12.012], [7.328, 5.988, 18.959], [10.223, 3.159, 14.689], [10.809, 7.185, 13.633], [5.407, 5.293, 13.262], [6.988, 9.618, 19.54], [4.006, 7.737, 14.342], [10.496, 9.99, 12.823], [6.782, 9.894, 14.531], [2.064, 4.412, 16.355], [9.895, 4.275, 18.404], [5.423, 8.15, 14.857]]}, "run_times": ["melt and quench of 2 cells with the learned potential PET-MAD, 64 runs (163 atoms): 3,358 to 9,322 s each on 4 vCPUs (AMD EPYC).", "r²SCAN relaxation in VASP, 128 runs (163 atoms): 1,114 to 22,033 s each on 16 vCPUs (AMD EPYC, Intel Xeon).", "HSE06 single point in VASP, 4 runs (163 atoms): 1,211 to 2,397 s each on 16 vCPUs (AMD EPYC, Intel Xeon)."]}